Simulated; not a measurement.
{"film": "amorphous In–Ga oxide (In:Ga = 3:1)", "defect": "an oxygen vacancy", "series": "Oxygen vacancies in amorphous In–Ga oxide (In:Ga = 3:1), from site to site", "method": "Plane-wave PAW DFT in our DFT code, at the one k-point (¼, ¼, ¼) and at the film's own fixed lattice. r²SCAN found the structures, with the middle of a smooth cutoff at 330 eV in the searches and then at 540 eV. HSE06, DD-PBE0 and HISS are single points at those structures, at 510 eV. DD-PBE0 has 1/ε∞ = 0.255 of exact exchange, by the film's calculated ε∞, and HISS is a double range-separated hybrid. An even number of electrons was relaxed without spin, and then tested for a lower magnetic state in r²SCAN, but in the hybrids only at saddles with a narrow gap. \"HSE06, relaxed\" is no single point, but has each structure converged again in HSE06. At each charge DFT relaxed starting structures about the site, and for a full shell that stayed there a learned potential proposed more. The lowest form at the site was taken, which needn't be the lowest in the cell. Where hops were searched, it then settled, step by step, into any lower minimum that it reaches with its electrons kept, either over less than 0.2 eV or, if that minimum is no hop away, by a way no higher than its lowest hop. Values are for the settled form unless they say otherwise. A vacancy lies at that O site of the perfect film which is left over when all O are matched to those by the least movement, so it can move while trapped electrons stay on some of the same metals. An ionised one often settles at another site, and its main level then includes that move. Annealing, which wasn't done, would let an ionised one find lower sites and the glass close up further about it, and so raise its levels. A formation energy has the Fermi level at the conduction edge, counts O from ½O₂ and H from ½H₂ at rest, and has Kumagai and Oba's correction for a charge's images. A level (q/q′) is the Fermi level at which those charges tie. Levels are counted from the same method's conduction edge in the perfect cell, with its atoms at rest, so a negative one is in the gap and a positive one in the band. That edge is at Γ, from a 2×2×2 mesh. Electrons that spread over more than a quarter of the atoms are the band's, and give no value. Atoms' shares and charges, lengths and harmonic wavenumbers are r²SCAN's. A free energy adds the ideal gas and three modes for each atom that comes or goes, and no other change in the film's vibrations or edges. To see whether the glass itself had relaxed, each full shell's form was undone, with any missing O put back in the best of up to 25 holes. A form one hop away wasn't, and may include such a gain. It's the end of one of the lowest few hops, and others may end lower. In, Ga and Zn count as bonded to O within 2.65, 2.35 and 2.5 Å, and to H within 2.45, 2.2 and 2.25. A bond to O is broken or made if it passes that by 0.15 Å on both sides. Coordinates are in Å from the O, the vacant site, the H or the middle of two H.", "film's_making": "The film is modelled by 8 cubic, periodic and stoichiometric cells of 180 atoms, with no surface and no hydrogen of their own. A learned potential cooled each from a melt, at 10 K/ps from 1,900 to 700 K, at no pressure. r²SCAN relaxed the cells to zero pressure, though a cube keeps a shear stress of about 1 GPa, and aged them: it put a vacancy (neutral, and +2) or a proton at each O, or a hydride beside each metal atom, relaxed, undid that and relaxed again, and kept any form that was over 0.04 eV lower with no O–O or metal–metal bond. A wider search can still find lower ones. A sputtered or ALD film isn't made so, and its structure may differ.", "known_errors": "At 34 sites r²SCAN's search was repeated with twice the effort and another seed. Of their 60 forms, 49 kept their energy within 0.05 eV. Seven came out lower, by up to 0.4 eV (about 30% of r²SCAN's gap), and four higher, by up to 0.75. Forms in five compositions were relaxed again in cells eight times as large, in r²SCAN at the lower cutoff and with no new search. Some bare vacancies then gave their electrons to the band, and fell by 0.4 to 1.5 eV (30% of r²SCAN's gap or more), so the small cell can hold forms that a film wouldn't. They were all three neutral ones whose filled level lay within 0.3 eV of the conduction edge, three of 13 from there to 0.7, and seven of nine at +1 within 0.6, but none of 13 deeper forms. With electrons kept at the defect, 39 levels moved by 0.05 eV (root mean square; 4% of that gap), and 81 formation energies by 0.06, but 20 others, in which more than five atoms move over 0.5 Å, by 0.18 (15%). At the same structures, 16 r²SCAN levels differed in VASP by 0.04 eV, and 40 formation energies by 0.07 (root mean squares; 3 and 5% of the gap). From each method's conduction edge, 29 levels lay on average 0.57 eV higher in r²SCAN than in the RPA with G₀W₀'s edge, and 0.40 higher in HSE06 (19 and 14% of G₀W₀'s gap). DD-PBE0's and HISS's differed from the RPA's by 2 and 5% of it (root mean squares), though their gaps are 17% wider. Where the ionised vacancy barely stays at its site, how far it settles depends on the search. ", "lab_check": "We found no measured thermodynamic level or formation energy of this defect in an amorphous film, so those and their trends with composition are unchecked. In crystalline ZnO, each method makes the vacancy deep, with no stable +1 charge, as is observed. Its filled level's depth there was 32% (1.0 eV) less than its absorption peak's energy in HSE06, which misses our bar of 0.8 eV, and 9 to 11% less in DD-PBE0 and HISS. With no bar set, 53 neutral vacancies' filled levels in amorphous InGaZnO₄ were compared with the mean optical depths of states in two sorts of transistor, which were put down to vacancies only by comparison with DFT. On average HSE06's were 17 and 31% too shallow, DD-PBE0's 36 and 13% too deep, and HISS's within 15%. HSE06's gap of amorphous InGaZnO₄ is 21% under measured ones, and DD-PBE0's and HISS's are 8 to 9% over.", "cell": {"atoms": "In54 Ga18 O108", "side_Å": 13.21, "film's_density_g/cm³": 6.51}, "site": "cell 5, site 76 (In3Ga), an O that was chosen at random, apart from its cell's others", "that_O_in_the_perfect_film": {"its_metals_(and_how_many_O_each_has)": "Ga at 1.85 Å (5 O), In at 2.13 Å (6 O), In at 2.21 Å (6 O), In at 2.60 Å (6 O)", "Bader_charge_e": -1.32, "electron's_potential_energy_over_the_mean_at_O_eV": 0.03, "atoms_within_3.5_Å_xyz": "O 0.00 0.00 0.00; Ga -1.74 -0.40 0.50; In 0.78 -0.19 -1.97; In 1.01 1.86 0.62; In 0.51 -2.53 0.33; O 2.04 -1.64 -0.80; O -1.38 -2.27 1.16; O 1.97 1.66 -1.38; O -2.62 1.34 -0.12; O -2.53 -1.06 -1.06; O 2.63 0.54 1.22; O -2.02 0.16 2.26; O -0.59 1.44 -2.71; O 0.52 1.55 2.68; O 1.09 -2.08 2.44; Ga 3.36 -0.90 0.26; O -0.38 3.46 0.29"}, "cell's_gap_eV": {"r²SCAN": 1.24, "HSE06": 2.21, "DD-PBE0": 2.95, "HISS": 3.14, "HSE06, relaxed": 2.24}, "calculated_static_permittivity_in_the_correction": 15.0, "charges": [{"charge": "+2", "starting_structures": "26, of which 5 went to another place or bonding", "film's_change": {"furthest_move": "O by 1.38 Å", "move_over_0.5_Å": "3 O and 1 Ga", "bonds_broken": "1 In–O", "bonds_made": "3 In–O and 1 Ga–O"}, "atoms_within_3.5_Å_xyz": "O -1.21 -1.15 -0.79; In 0.58 -0.26 -2.00; O 1.73 -1.46 -0.65; Ga -2.15 -0.69 0.76; In 1.09 2.07 0.73; O 1.59 1.54 -1.27; In 0.35 -2.68 0.31; O -1.69 0.09 2.36; O 2.56 0.58 1.26; O -2.75 1.02 -0.11; O -0.72 1.38 -2.71; O -1.38 -2.52 1.47; O 0.57 1.69 2.74; O 1.10 -2.02 2.41; Ga 3.22 -0.85 0.26; O -0.47 3.39 0.31", "formation_energy_eV": {"r²SCAN": 2.54, "HSE06": 2.65, "DD-PBE0": 3.32, "HISS": 3.78, "HSE06, relaxed": 2.7}, "of_which_the_images'_correction_in_r²SCAN_eV": 0.31, "a_lower_form_one_hop_away": {"hop": "the vacancy moves", "barrier_in_r²SCAN_eV": 0.87, "formation_energy_eV": {"r²SCAN": 0.97, "HSE06": 0.86, "DD-PBE0": 1.52, "HISS": 1.68, "HSE06, relaxed": 0.91}}}, {"charge": "+1", "starting_structures": "3, of which 3 gave electrons to the conduction band", "no_form": "r²SCAN found none here, and the hybrids weren't tried."}, {"charge": "0", "starting_structures": "35, of which 10 gave electrons to the conduction band", "trapped_electrons": {"of_the_highest_filled_level": "Ga with 4 O has 19% (and gains 0.67 e), In with 5 O has 11% (and gains 0.33 e), In with 5 O has 5% (and gains 0.15 e)", "closest_of_those_metals": "Ga–In at 3.15 Å, against 3.54 in the perfect film"}, "film's_change": {"furthest_move": "Ga by 0.24 Å"}, "atoms_within_3.5_Å_xyz": "Ga -1.54 -0.33 0.38; In 0.65 -0.15 -1.86; In 1.01 1.99 0.66; O 1.93 -1.54 -0.70; In 0.47 -2.62 0.32; O 1.85 1.68 -1.32; O -1.38 -2.26 1.18; O -2.55 1.37 -0.17; O 2.58 0.59 1.23; O -2.54 -1.05 -1.05; O -2.03 0.18 2.16; O 0.48 1.54 2.65; O -0.64 1.47 -2.73; O 1.08 -2.06 2.43; Ga 3.33 -0.85 0.30", "trapped_electrons'_Kohn–Sham_level_eV": {"r²SCAN": -0.29, "HSE06": -0.72, "DD-PBE0": -1.39, "HISS": -1.17, "HSE06, relaxed": -0.82}, "formation_energy_eV": {"r²SCAN": 4.16, "HSE06": 3.96, "DD-PBE0": 3.99, "HISS": 4.48, "HSE06, relaxed": 3.95}}], "level_(+2/0)_from_the_conduction_edge_eV": {"r²SCAN": 0.81, "HSE06": 0.65, "DD-PBE0": 0.34, "HISS": 0.35, "HSE06, relaxed": 0.63}, "that_level_with_the_lower_forms_one_hop_away_eV": {"r²SCAN": 1.6, "HSE06": 1.55, "DD-PBE0": 1.24, "HISS": 1.4, "HSE06, relaxed": 1.52}, "stable_charge_at_the_conduction_edge,_before_any_hop": {"r²SCAN": "+2", "HSE06": "+2", "DD-PBE0": "+2", "HISS": "+2", "HSE06, relaxed": "+2"}, "those_methods_agree_on_it": true, "notes": ["At charge 0, in r²SCAN, the highest filled level lies over the conduction edge or within 0.3 eV of it, so in a larger cell the band may take its electrons.", "At charge 0, r²SCAN's search found a way under 0.2 eV high on which it gives electrons to the conduction band."], "note_on_the_runs": "A run of rough relaxations has up to four, with the time of all and the steps of the longest.", "run_times": ["rough r²SCAN relaxations of a search, in our DFT code, 28 runs (179 to 180 atoms): 74 to 884 s each on 8 vCPUs (AMD EPYC).", "relaxations with a learned potential, and not DFT, 2 runs (179 atoms): 8 s each on one shared H100.", "r²SCAN relaxation and single point, in our DFT code, 2 runs (179 atoms): 219 to 278 s each on 8 vCPUs (AMD EPYC).", "single points in HSE06, DD-PBE0, HISS, with the search for lower states, in our DFT code, 3 runs (179 to 180 atoms): 39 to 44 s each on one H200.", "HSE06 relaxation and single point, in our DFT code, 3 runs (179 to 180 atoms): 19 to 26 s each on one H200.", "the molecule O₂ in each method, in our DFT code (2 atoms): 43 s on one H200.", "r²SCAN force constants by finite differences, in our DFT code (180 atoms): 232 s on 8 vCPUs (AMD EPYC).", "r²SCAN relaxation and single point, in our DFT code (180 atoms): 12 s on one H200.", "single points in r²SCAN, HSE06, DD-PBE0, HISS, with the search for lower states, in our DFT code (180 atoms): 145 s on one H200.", "single points in HSE06, with the search for lower states, in our DFT code (180 atoms): 40 s on one H200."]}